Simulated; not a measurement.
{"formula": "K2Co3(SO4)3(OH)2·2H2O", "space_group": "Cmc2_1", "property": "magnetic ordering temperature, exchange couplings and magnons", "method": {"name": "r²SCAN+U (U = 2.3 eV on Co) fit to collinear orders' energies, with a classical Monte Carlo", "program": "The DFT code and UppASD 6.0.2", "known_error": "On oxides and fluorides with a U it was mostly too low, and came within a quarter of the measured ordering temperature for 7 of 9 in our first test but only 1 of 11 in a second, where it gave 0.1 to 2 times the measured one, and it was far too high for a ferromagnetic iodide."}, "notes": ["These values belong to the calculated collinear order, which may well not be the real one, and another order would have others.", "The couplings are from the energies of collinear orders, with the relaxed crystal held. 19 runs were made, in cells of up to 120 atoms. The k-meshes have 8 to 27 points.", "The Curie–Weiss temperature is much rougher than an ordering temperature, and can have the wrong sign where couplings compete.", "A coupling's neighbours are the number of such pairs that an atom of its first site has, on average.", "With the same couplings, quantum spins S would have mean-field and Curie–Weiss temperatures (S + 1)/S times as large as these classical ones.", "With a U the couplings and magnons may still be too strong. Classical spins order too low, which can hide that in the temperature.", "An element's sites are numbered as they come in the structure.", "The remaining notes are on the crystal's structure and ground state.", "In our tests on oxides, the gap in r²SCAN with a U missed measured ones by 0.5 eV on average, and was about as often too wide as too narrow.", "r²SCAN+U can choose the wrong magnetic order, or give one to a crystal that really has none."], "caution": "Some of these results are doubtful; see the notes after them.", "structure": {"cell": {"a": 17.808, "b": 7.582, "c": 9.752}, "sites": [["K", "8b", 0.1928, 0.0462, 0], ["Co", "4a", 0, 0.1976, 0.2626], ["Co", "8b", 0.0862, 0.4663, 0.5472], ["H", "4a", 0, 0.2024, 0.5126], ["H", "4a", 0, 0.4718, 0.7623], ["H", "8b", 0.0868, 0.1734, 0.7061], ["H", "8b", 0.1662, 0.2626, 0.7118], ["S", "4a", 0, 0.1822, 0.9419], ["S", "8b", 0.1755, 0.3031, 0.2751], ["O", "4a", 0, 0.0625, 0.0619], ["O", "4a", 0, 0.0782, 0.8125], ["O", "4a", 0, 0.312, 0.4614], ["O", "4a", 0, 0.4528, 0.1826], ["O", "8b", 0.0682, 0.2932, 0.942], ["O", "8b", 0.1168, 0.1628, 0.2684], ["O", "8b", 0.1239, 0.2353, 0.6506], ["O", "8b", 0.1598, 0.4264, 0.3882], ["O", "8b", 0.1778, 0.3985, 0.142], ["O", "8b", 0.2485, 0.2177, 0.2995]], "relaxed_in": "r²SCAN+U (U = 2.3 eV on Co)", "starting_structure": "a measured one from the Crystallography Open Database"}, "values": {"curie_temperature_K": 11, "mean_field_temperature_K": 41, "curie_weiss_temperature_K": -35, "model_keeps_the_order": true, "magnon_bandwidth_meV": 8.8, "mean_spins_with_what_they_induce_μB": {"Co1": 3.0, "Co2": 3.0}, "chief_couplings": [{"pair": "Co2–Co2", "distance_Å": 3.07, "neighbours": 1, "spins": "parallel", "J_meV": 1.36}, {"pair": "Co2–Co2", "distance_Å": 4.9, "neighbours": 2, "spins": "parallel", "J_meV": -0.11}, {"pair": "Co1–Co2", "distance_Å": 3.64, "neighbours": 2, "spins": "opposed", "J_meV": -2.72}, {"pair": "Co1–Co2", "distance_Å": 3.77, "neighbours": 2, "spins": "opposed", "J_meV": -4.2}, {"pair": "Co1–Co2", "distance_Å": 5.67, "neighbours": 2, "spins": "opposed", "J_meV": -0.01}, {"pair": "Co1–Co2", "distance_Å": 6.39, "neighbours": 2, "spins": "opposed", "J_meV": -0.37}, {"pair": "Co1–Co1", "distance_Å": 5.72, "neighbours": 2, "spins": "parallel", "J_meV": 0.06}, {"pair": "Co1–Co1", "distance_Å": 6.69, "neighbours": 2, "spins": "parallel", "J_meV": -0.32}]}, "ground_state": {"method": "r²SCAN+U", "program": "dft", "energy_above_hull_meV_per_atom": 0, "magnetic_order": "ferrimagnetic", "kind_of_order_is_decided_in_this_method": false}, "notes_on_the_results": {"notes": ["They are fitted to E = −Σ J e·e over pairs of unit vectors, so a positive J favours parallel spins. There are 11 couplings, out to 7.4 Å, which take in those of longer bonds. Of the couplings, 3 are too small to tell from none, and taken as none. The fit misses the energies by 0.01 meV per spin, where those energies span 9.7 meV per spin.", "All of one atom's couplings add up to: Co1 +14.1, Co2 +8.44 meV. In such a sum each counts as positive where it favours this order. In the model, parallel spins lie 9.7 meV per spin above this order, with the structure held.", "In the model this order is stable against every small turn, so no spiral, canting or other order lies lower.", "In one direction its order has next to no stiffness, since its layers or chains are hardly coupled or since couplings cancel, and a lone layer or chain of such spins never quite orders. So the Monte Carlo's figure is only an estimate: the temperature at which the order spreads across the finite sample that was simulated, or across one of its layers. Whether and where the real crystal orders would depend on its anisotropy and on quantum fluctuations, which are left out. In a ferrimagnet the Curie–Weiss temperature describes only the susceptibility far above the transition, and says little about the transition itself.", "The magnons are from linear spin-wave theory without anisotropy, and some spins twist almost freely, at least in one direction, so no stiffness is given for the long waves.", "The remaining notes are on the crystal's structure and ground state.", "The magnetic order is undecided, since the lowest states are too close to rank with confidence."]}, "run_times": {"this_property": ["r²SCAN+U single point, 19 runs (spin-polarised): from 23 s to 86 s (both of those: 60 atoms, 3×3×3 k-mesh) on 16 vCPUs (AMD EPYC), summing to 19 min.", "UppASD, classical Heisenberg Monte Carlo temperature scan with the model's ground state and spin waves (6 spins and 26 couplings per cell, supercells of some thousands of spins): 47 s on 16 vCPUs (Intel Xeon).", "Together these used 5.2 vCPU-hours."]}}